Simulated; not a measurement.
{"formula": "Cs2Ce2HfSe6", "space_group": "C2/m", "property": "band gap", "method": {"name": "HSE06, without phonons or spin–orbit coupling", "program": "dft", "known_error": "We have no test on such magnets, and in our tests on 44 magnetic insulators of 3d metals HSE06 missed the measured gap by 0.7 eV on average."}, "notes": ["Spin–orbit coupling, which is left out, splits a partly filled f shell, and may change this gap markedly.", "Coordinates of k are in the reciprocal axes of the conventional cell.", "The remaining notes are on the crystal's structure and ground state.", "r²SCAN leaves the 4f electron of trivalent Ce at the Fermi level, which can make an insulator a metal. A partly filled 4f shell has several states in r²SCAN, and a calculation can end in one that is up to 0.1 eV per atom above the lowest.", "r²SCAN+rVV10 can choose the wrong magnetic order, or give one to a crystal that really has none."], "caution": "The crystal's structure or ground state is in some doubt; see the notes after the results.", "structure": {"cell": {"a": 7.307, "b": 12.523, "c": 8.801, "beta": 106.82}, "sites": [["Cs", "4g", 0, 0.1732, 0], ["Ce", "4h", 0, 0.3334, 0.5], ["Hf", "2c", 0, 0, 0.5], ["Se", "4i", 0.2395, 0, 0.3167], ["Se", "8j", 0.2181, 0.1524, 0.6847]], "relaxed_in": "r²SCAN+rVV10", "starting_structure": "a calculated one from the Alexandria database"}, "values": {"band_gap_eV": 2.65, "gap_type": "indirect", "valence_top_at": "Γ", "conduction_bottom_at": "zone-boundary point k = (0, 1, 0)", "least_direct_gap_eV": 2.86, "least_direct_gap_at": "zone-boundary point k = (0, 1, 0)", "band_gap_with_spin_orbit_eV": null}, "ground_state": {"method": "r²SCAN+rVV10", "program": "dft", "energy_above_hull_meV_per_atom": 23, "band_gap_eV": 0.76, "band_gap_with_spin_orbit_eV": 0.72, "magnetic_order": "antiferromagnetic", "kind_of_order_is_decided_in_this_method": false}, "notes_on_the_results": {"notes": ["HSE06 with spin–orbit coupling isn't set up here for magnets. The change that the coupling makes in r²SCAN+rVV10 would leave a gap of 2.61 eV, but what it does to this partly filled shell there needn't hold in HSE06.", "The remaining notes are on the crystal's structure and ground state.", "The magnetic order is undecided, since the lowest states are too close to rank with confidence.", "The gap depends on the order: in r²SCAN+rVV10 and on the same k-points, another state, with a net moment of 2.0 μB per formula unit, has a gap that is 0.10 eV narrower."]}, "run_times": {"this_property": ["HSE06 single point with band energies (11 atoms, 3×3×3 k-mesh, bands at 6 k-points, spin-polarised): 9.1 min on 16 vCPUs (Intel Xeon)."]}}